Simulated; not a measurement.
{"formula": "Li3Pb2NpS6", "space_group": "C2/m", "property": "refractive index and optical absorption", "method": {"name": "r²SCAN by independent particles, moved to HSE06's gap, without excitons, local fields, phonons or spin–orbit coupling", "program": "dft", "known_error": "We have no test on magnets, and in our tests on 54 other crystals with direct gaps over 1.2 eV, it missed the refractive index measured below the gap by 3% on average."}, "notes": ["In a magnet one shift for all transitions is crude, and those within an ion's own shell, which colour many such crystals, are missing. With Pb and Np, spin–orbit coupling could lower the edge by anything from almost nothing to about 1.2 eV, and no value from this spectrum is corrected for that. If p, d or f levels of Pb and Np form a band edge, spin–orbit coupling mixes them, which can brighten a weak or forbidden transition, though not one that parity forbids, and can shrink the spread between polarisations. r²SCAN misplaces the f levels of Np, so the transitions from or to them are unreliable.", "Spin–orbit coupling, which is left out, splits a partly filled f shell, and may change the gap and this spectrum markedly.", "The onsets share the error of HSE06's gap. We have no test on such magnets, and in our tests on four magnetic dioxides of actinides HSE06 missed the measured gap by 0.3 eV on average.", "The remaining notes are on the crystal's structure and ground state.", "A partly filled 5f shell has several states in r²SCAN, and a calculation can end in one that is up to 0.1 eV per atom above the lowest, with another gap and another ranking of the magnetic orders.", "The ground state's moments on neptunium are the spins alone, without the orbital moments that spin–orbit coupling brings. The real moments on neptunium, and their order, may be quite different, or they may vanish.", "r²SCAN puts the filled 5f levels of neptunium too high and the empty ones too low, so the real gap may be much wider than r²SCAN's.", "With spin–orbit coupling a gap in r²SCAN is usually too narrow, so it needn't be nearer the real one than the gap without.", "r²SCAN can choose the wrong magnetic order, or give one to a crystal that really has none."], "values": {"refractive_index_at_long_wavelengths": 2.76, "electronic_permittivity": 7.62, "refractive_index_at_589_nm": 3.16, "refractive_index_at_589_nm_by_polarisation": {"at 3° from c": 3.0, "nearly perpendicular to the bc plane": 3.12, "along b": 3.34}, "birefringence_at_long_wavelengths": 0.242, "birefringence_at_589_nm": 0.34, "abbe_number": null, "onset_of_direct_absorption_at_1_per_μm_eV": 1.32, "onset_above_band_gap_eV": 0.11, "onset_of_direct_absorption_at_10_per_μm_eV": 2.19, "direct_absorption_at_589_nm_per_μm": 6.3, "efficiency_of_an_ideal_solar_cell_0.5_μm_thick_by_direct_absorption_percent": 28.1}, "structure": {"cell": {"a": 6.984, "b": 12.537, "c": 6.51, "beta": 109.23}, "sites": [["Li", "2a", 0, 0, 0], ["Li", "4g", 0, 0.3699, 0], ["Pb", "4h", 0, 0.1726, 0.5], ["Np", "2d", 0, 0.5, 0.5], ["S", "4i", 0.2626, 0, 0.7414], ["S", "8j", 0.2267, 0.3537, 0.7568]], "relaxed_in": "r²SCAN", "starting_structure": "a calculated one from the Alexandria database"}, "ground_state": {"method": "r²SCAN", "program": "dft", "energy_above_hull_meV_per_atom": 50, "magnetic_order": "antiferromagnetic"}, "notes_on_the_results": {"notes": ["Every transition is moved up by 0.38 eV, which makes the least direct gap 1.23 eV, as in HSE06. The band gap in HSE06 is 1.20 eV, and without phonons nothing is absorbed between the two.", "The transition across r²SCAN's least direct gap is forbidden or nearly so: its Kane energy 2|p|²/m is under 0.01 eV. The first transition at that point whose mean Kane energy is 1 eV or more lies 2.44 eV higher.", "Some polarisation reaches 1 per μm at 1.29 eV, and at 1.53 eV all of them do, a spread of 0.24 eV. The first polarisation lies along b and the last nearly perpendicular to the ab plane, 90° apart. In between, the strongest absorption falls back to 1.7 per μm, at 1.46 eV.", "Up to 8 eV, the mean ε₂, smoothed by 0.1 eV, has peaks of 1.9 at 1.7 eV, 3.6 at 2.5 eV and 13 at 5.1 eV.", "Light of 589 nm lies above the direct gap, so the index there is the real part of a complex one, which we haven't tested and which can change fast with the wavelength. The mean index doesn't rise from 656 nm to 486, where it is 2.96 and 2.92, so it has no Abbe number.", "Sunlight (AM1.5G) offers 39.9 mA/cm² above the band gap of 1.20 eV, of which a film 500 nm thick on a mirror, with no reflection at its front, absorbs 33.8. With only the radiative loss of a perfect absorber with that gap, a film's efficiency would be 28.1%."]}, "run_times": {"this_property": ["HSE06 single point with band energies, with its SCF unconverged (24 atoms, 12 k-points, bands at 7 k-points, spin-polarised): 3.1 min on 16 vCPUs (Intel Xeon).", "HSE06 single point with band energies, 2 runs (24 atoms, 12 k-points, bands at 7 k-points, spin-polarised): 20 to 25 min each on 16 vCPUs (Intel Xeon).", "PBEsol+U single point, 2 runs (24 atoms, 9 k-points, spin-polarised): 25 to 48 s each on 4 vCPUs (Intel Xeon).", "PBEsol+U search for the lowest filling of the orbitals (24 atoms, 9 k-points, spin-polarised, light settings): 6.6 min on 4 vCPUs (Intel Xeon).", "r²SCAN single point with independent-particle optics, 2 runs (24 atoms, 75 k-points, spin-polarised): 79 s (1 k-point for the optics, 59 empty bands) and 17 min (125 empty bands, k·p interpolation between the k-points) on 16 vCPUs.", "Together these used 18 vCPU-hours."]}}